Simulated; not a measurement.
{"formula": "P4S5", "space_group": "P2_1", "property": "effective masses", "method": {"name": "r²SCAN+rVV10 without spin–orbit coupling or phonons, as the bare bands' conductivity masses, averaged over each edge's carriers at 300 K", "program": "The DFT code and BoltzTraP2 26.3.1"}, "notes": ["A carrier's mass is the harmonic mean over directions.", "The distance to the next band is the least at one k-point, among the states within 0.1 eV of the edge.", "Coordinates of k are in the reciprocal axes of the conventional cell.", "The remaining notes are on the crystal's structure and ground state.", "In a crystal of molecules, the gap in r²SCAN+rVV10 was typically 35 to 45% narrower than by G₀W₀ in our tests."], "caution": "Some of these results are doubtful; see the notes after them.", "values": {"electron_mass_mₑ": 1.2, "electron_masses_by_direction_mₑ": {"at 6° from the normal to the ab plane": 1.0, "along b": 1.0, "at 6° from a": 1.9}, "electron_density_of_states_mass_mₑ": 1.8, "effective_density_of_conduction_states_at_300_K_per_cm3": 6.1e+19, "conduction_bottom_at": "near k = (0.16, 0.01, −0.02)", "distance_to_the_next_conduction_band_eV": 0.02, "hole_mass_mₑ": 3.7, "hole_masses_by_direction_mₑ": {"along b": 3.2, "at 16° from a": 3.5, "at 16° from the normal to the ab plane": 4.7}, "hole_density_of_states_mass_mₑ": 4.7, "effective_density_of_valence_states_at_300_K_per_cm3": 2.6e+20, "valence_top_at": "near k = (0.5, 0, −0.17)", "distance_to_the_next_valence_band_eV": 0.0}, "structure": {"cell": {"a": 6.353, "b": 10.89, "c": 6.65, "beta": 111.35}, "sites": [["P", "2a", 0.0244, 0, 0.4504], ["P", "2a", 0.0423, 0.8927, 0.0006], ["P", "2a", 0.1827, 0.262, 0.9022], ["P", "2a", 0.2563, 0.5184, 0.0784], ["S", "2a", 0.1304, 0.3246, 0.5843], ["S", "2a", 0.2221, 0.6074, 0.7878], ["S", "2a", 0.2561, 0.9684, 0.2877], ["S", "2a", 0.3522, 0.6398, 0.3081], ["S", "2a", 0.4659, 0.3639, 0.127]], "relaxed_in": "r²SCAN+rVV10", "starting_structure": "a calculated one from the Materials Project"}, "ground_state": {"method": "r²SCAN+rVV10", "program": "dft", "energy_above_hull_meV_per_atom": 8, "magnetic_order": "none"}, "notes_on_the_results": {"on_the_method": {"known_error": "We have no test on crystals of molecules or on bands as narrow as its holes', whose masses depend strongly on the functional, and whose real carriers often hop as small polarons."}}, "run_times": {"this_property": ["r²SCAN+rVV10 single point with band energies, 6 runs (18 atoms, 24 k-points): from 9 s (bands at 50 k-points) to 35 s (bands at 320 k-points) on 16 vCPUs (AMD EPYC), summing to 2.4 min.", "r²SCAN+rVV10 single point with band energies (18 atoms, 24 k-points, bands at 2 k-points): 10 s on 4 vCPUs (AMD EPYC).", "BoltzTraP2, band interpolation and Boltzmann transport (18 atoms, 10 bands, 658 irreducible k-points): 22 s on 4 vCPUs (AMD EPYC).", "Together these used 41 vCPU-minutes."]}}